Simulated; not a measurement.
{"formula": "BaSrHfZrO6", "space_group": "F-43m", "property": "effective masses", "method": {"name": "r²SCAN without spin–orbit coupling or phonons, as the bare bands' conductivity masses, averaged over each edge's carriers at 300 K", "program": "The DFT code and BoltzTraP2 26.3.1", "known_error": "In our tests against HSE06 with spin–orbit coupling, r²SCAN's mean masses were 8% off for the electrons of 12 semiconductors and 13% off for the holes of nine, which were mostly too light."}, "notes": ["The distance to the next band is the least at one k-point, among the states within 0.1 eV of the edge.", "The remaining notes are on the crystal's structure and ground state.", "The gap in r²SCAN is typically 20 to 30% too narrow, by our tests."], "caution": "The crystal's structure or ground state is in some doubt; see the notes after the results.", "structure": {"cell": {"a": 8.326}, "sites": [["Ba", "4a", 0, 0, 0], ["Sr", "4b", 0.5, 0.5, 0.5], ["Hf", "4c", 0.25, 0.25, 0.25], ["Zr", "4d", 0.75, 0.75, 0.75], ["O", "24g", 0.0009, 0.25, 0.25]], "relaxed_in": "r²SCAN", "starting_structure": "a calculated one from the Materials Project"}, "values": {"electron_mass_mₑ": 0.54, "electron_density_of_states_mass_mₑ": 1.5, "effective_density_of_conduction_states_at_300_K_per_cm3": 4.4e+19, "conduction_bottom_at": "Γ", "distance_to_the_next_conduction_band_eV": 0.0, "hole_mass_mₑ": 2.0, "hole_density_of_states_mass_mₑ": 6.3, "effective_density_of_valence_states_at_300_K_per_cm3": 4e+20, "valence_top_at": "Γ", "distance_to_the_next_valence_band_eV": 0.0}, "ground_state": {"method": "r²SCAN", "program": "dft", "energy_above_hull_meV_per_atom": 26, "magnetic_order": "none"}, "notes_on_the_results": {"notes": ["Three bands meet at the conduction bottom, to within 5 meV.", "Three bands meet at the valence top, to within 5 meV.", "The remaining notes are on the crystal's structure and ground state.", "Another structure of this formula, one from the Materials Project in space group P2_1, lies 14 meV per atom below the crystal."]}, "run_times": {"this_property": ["r²SCAN single point with band energies, 4 runs (10 atoms, 4×4×4 k-mesh): from 9 s (bands at 20 k-points) to 28 s (bands at 152 k-points) on 4 vCPUs (AMD EPYC), summing to 79 s.", "r²SCAN single point with band energies, 2 runs (10 atoms, 4×4×4 k-mesh, bands at 320 k-points): 15 to 18 s each on 16 vCPUs (AMD EPYC).", "BoltzTraP2, band interpolation and Boltzmann transport (10 atoms, 9 bands, 342 irreducible k-points): 19 s on 4 vCPUs (AMD EPYC).", "Together these used 15 vCPU-minutes."]}}